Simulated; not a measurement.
{"formula": "CuMg2InS4", "space_group": "I-42m", "property": "point defect", "of": {"defect": "N on S's site"}, "method": {"name": "DD-RSH-CAM supercell at one k-point, with the atoms held where r²SCAN left them after a search in PBEsol, and corrected for its size", "program": "VASP 6.6.1, with our DFT code for the band gap and the permittivities, and pydefect 0.10.1 for the correction", "known_error": "Four deep acceptors' levels were 0.4 to 1.2 eV deeper than measured."}, "notes": ["Charges from +1 to −1 were calculated, in a supercell of 48 atoms whose images lie 10.5 Å apart. There, at one mean-value k-point, away from Γ, VASP relaxed eleven defect structures with PBEsol, and then, with r²SCAN, the best at each charge that the defect held. A relaxation stops, often at its first step in the second functional, once it is predicted to gain under 4 meV more in the first or 8 meV in the second, and that gain is counted. One that runs out of steps may have up to 50 meV left. The size correction (after Kumagai and Oba) uses a static permittivity of 7.9 to 8.0 by axis.", "Only the nearest neighbours are listed, so longer bonds may be left out.", "The remaining notes are on the crystal's structure and ground state.", "r²SCAN puts Cu's and Ag's filled d levels too high, so such a compound's gap is typically 0.6 to 1.1 eV too narrow, and can close."], "structure": {"cell": {"a": 5.609, "c": 11.159}, "sites": [["Cu", "2a", 0, 0, 0], ["Mg", "4d", 0, 0.5, 0.25], ["In", "2b", 0, 0, 0.5], ["S", "8i", 0.2385, 0.2385, 0.1223]], "relaxed_in": "r²SCAN", "starting_structure": "a calculated one, made by putting other elements into a structure from the Materials Project or the Crystallography Open Database and relaxing it with the learned potential PET-OMat"}, "values": {"host_band_gap_eV": 3.33, "stable_charges": [0, -1], "further_charges_may_be_stable": true, "transition_levels": [{"charges": "0/-1", "above_valence_band_eV": 2.43, "below_conduction_band_eV": 0.9}]}, "ground_state": {"method": "r²SCAN", "program": "our DFT code", "energy_above_hull_meV_per_atom": 28, "magnetic_order": "none"}, "notes_on_the_results": {"notes": ["VASP then ran DD-RSH-CAM on four of the defect's structures and on the perfect cell, with the atoms held. Those are the states that were stable in r²SCAN or might become so, and the hybrid hasn't tested any other charge. The valence-band top is the perfect cell's highest level, moved by r²SCAN's step from its k-point to the true top, and the gap of 3.3 eV is DD-RSH-CAM's by our DFT code. DD-RSH-CAM's share of exact exchange falls from 100% at short range to 18% at long range, which is the inverse of the crystal's electronic permittivity, and is half way between at 0.4 Å. In our tests DD-RSH-CAM gives Cu₂O its measured gap, but makes those of CuCl, CuBr and CuI 0.5 to 0.8 eV too wide.", "As the Fermi level rises through the gap, the defect's charge goes from 0 to −1. (0/−1) lies 2.43 eV above the valence-band top and 0.90 eV below the conduction-band bottom. No positive state was found to be stable in the gap (but no starting structure put a second hole into the first one's distortion).", "Counting from the valence-band top, the study from r²SCAN's energies, in HSE06's gap of 2.4 eV, has (0/−1) at 1.01 eV. That puts (0/−1) 1.39 eV below HSE06's conduction-band bottom. That study's energy at a charge of 0 isn't plain r²SCAN's, whose self-interaction tends to spread a carrier. The trapped hole's energy is taken from its orbital, as calculated in the same structure without that carrier.", "At a charge of −1, it has 1 Cu at 1.98 Å, 2 Mg at 2.02 Å and 1 In at 2.10 Å, where S had 1 Cu at 2.33 Å, 2 Mg at 2.44 Å and 1 In at 2.48 Å. At a charge of 0, with one unpaired electron and 90% of the atoms' spin on one Cu, it has 1 Cu at 1.92 Å, 2 Mg at 2.08 Å and 1 In at 2.14 Å, where S had 1 Cu at 2.33 Å, 2 Mg at 2.44 Å and 1 In at 2.48 Å.", "With self-interaction taken out, the study in r²SCAN traps a hole 1.01 eV from the valence-band top, at a charge of 0. Methods can differ by half an eV or more on such a carrier, even on one structure."]}, "run_times": {"this_property": ["Our DFT code, r²SCAN DFPT permittivity and Born charges with their ground state (8 atoms, 5×5×5 k-mesh, further k-points of its own for the field's response): 19 s on 16 vCPUs (AMD EPYC).", "Our DFT code, RPA@r²SCAN dielectric matrix at one q-point with its ground state (8 atoms, 4 k-points, 732 empty bands, 150 eV screening cutoff): 13 s on 16 vCPUs (AMD EPYC).", "Our DFT code, DD-RSH-CAM single point (8 atoms, 75 k-points): 32 s on 16 vCPUs (AMD EPYC).", "Our DFT code, r²SCAN single point (8 atoms, 75 k-points): 8 s on 4 vCPUs (AMD EPYC).", "Our DFT code, HSE06 single point (8 atoms, 75 k-points): 22 s on 16 vCPUs (AMD EPYC).", "Our DFT code, r²SCAN single point with band energies (8 atoms, 5×5×5 k-mesh, bands at 4 k-points): 8 s on 4 vCPUs (AMD EPYC).", "Our DFT code, r²SCAN DFPT Γ-point phonons, permittivity and Born charges with their ground state (8 atoms, 5×5×5 k-mesh, further k-points of its own for the field's response): 29 s on 16 vCPUs (AMD EPYC).", "pydefect, finite-size charge corrections, 17 runs: 2 to 3 s each on 4 vCPUs, summing to 42 s.", "Its runs, timed or not, include those on the perfect crystal, and the semilocal search for the defect's structures."]}}